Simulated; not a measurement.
{"formula": "Cs2KTlBr6", "space_group": "Fm-3m", "property": "refractive index and optical absorption", "method": {"name": "r²SCAN+rVV10 by independent particles, moved to HSE06's gap, without excitons, local fields, phonons or spin–orbit coupling", "program": "dft", "known_error": "In our tests on 54 crystals with direct gaps over 1.2 eV, it missed the refractive index measured below the gap by 3% on average, while Abbe numbers were about a quarter too high, and absorption near the edge was often only half the measured."}, "notes": ["If p, d or f levels of Tl form a band edge, spin–orbit coupling mixes them, which can brighten a weak or forbidden transition, though not one that parity forbids.", "The onsets share the error of HSE06's gap. In our tests on 150 semiconductors to which it gave 1 to 4 eV, HSE06 missed the measured gap by 0.3 eV on average, and was up to about 1 eV too narrow in ionic ones.", "The remaining notes are on the crystal's structure and ground state.", "The gap of a halide in r²SCAN+rVV10 is typically 25 to 35% too narrow, by our tests."], "caution": "Some of these results are doubtful; see the notes after them.", "structure": {"cell": {"a": 11.552}, "sites": [["Cs", "8c", 0.25, 0.25, 0.25], ["K", "4a", 0, 0, 0], ["Tl", "4b", 0.5, 0.5, 0.5], ["Br", "24e", 0.2636, 0, 0]], "relaxed_in": "r²SCAN+rVV10", "starting_structure": "a calculated one from the Materials Project"}, "values": {"refractive_index_at_long_wavelengths": 1.81, "electronic_permittivity": 3.28, "refractive_index_at_589_nm": 1.88, "abbe_number": null, "onset_of_direct_absorption_at_1_per_μm_eV": 2.95, "onset_above_band_gap_eV": 0.35, "onset_of_direct_absorption_at_10_per_μm_eV": 3.46, "direct_absorption_at_589_nm_per_μm": 0, "efficiency_of_an_ideal_solar_cell_0.5_μm_thick_by_direct_absorption_percent": 4.6}, "ground_state": {"method": "r²SCAN+rVV10", "program": "dft", "energy_above_hull_meV_per_atom": 34, "magnetic_order": "none"}, "notes_on_the_results": {"notes": ["Every transition is moved up by 0.69 eV, which makes the least direct gap 2.60 eV, as in HSE06. That is also its band gap.", "The transition across r²SCAN+rVV10's least direct gap, at Γ, is forbidden or nearly so: its Kane energy 2|p|²/m is under 0.01 eV. The first transition at that point whose mean Kane energy is 1 eV or more lies 0.36 eV higher.", "Direct absorption that is under 1 per μm, but can still matter in a thick piece, begins at the least direct gap of 2.60 eV.", "Up to 10 eV, the mean ε₂, smoothed by 0.1 eV, has peaks of 2.0 at 3.7 eV, 6.4 at 5.4 eV, 4.9 at 8.0 eV and 4.4 at 9.1 eV.", "The index rises by 0.0748 from 656 to 486 nm, for an Abbe number of 11.8, which doesn't count, since the crystal absorbs at or near those wavelengths.", "Sunlight (AM1.5G) offers 5.1 mA/cm² above the band gap of 2.60 eV, of which a film 500 nm thick on a mirror, with no reflection at its front, absorbs 2.2. With only the radiative loss of a perfect absorber with that gap, a film's efficiency would be 4.6%.", "Spin–orbit coupling, which is left out, narrows the least direct gap by 0.10 eV, and may move the onsets by as much."]}, "run_times": {"this_property": ["HSE06 single point with band energies (10 atoms, 3×3×3 k-mesh, bands at 3 k-points): 19 s on 16 vCPUs (Intel Xeon).", "r²SCAN+rVV10 single point with independent-particle optics (10 atoms, 4×4×4 k-mesh, 106 bands, k·p interpolation between the k-points): 33 s on 4 vCPUs (Intel Xeon).", "r²SCAN+rVV10 single point with independent-particle optics (10 atoms, 4×4×4 k-mesh, 1 k-point for the optics, 22 empty bands): 23 s on 4 vCPUs (Intel Xeon).", "Together these used 8.8 vCPU-minutes."]}}